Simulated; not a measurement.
{"formula": "Cs4CaGe3Br12", "space_group": "Im-3m", "property": "refractive index and optical absorption", "method": {"name": "r²SCAN+rVV10 by independent particles, moved to HSE06's gap, without excitons, local fields, phonons or spin–orbit coupling", "program": "dft", "known_error": "In our tests on 54 crystals with direct gaps over 1.2 eV, it missed the refractive index measured below the gap by 3% on average, while Abbe numbers were about a quarter too high, and absorption near the edge was often only half the measured."}, "notes": ["The onsets share the error of HSE06's gap. In our tests on 31 oxides and halides of Zn, Cd, Ga, In, Ge, Sn or Sb, HSE06's gap was nearly always narrower than the measured one, by 0.55 eV on average.", "The remaining notes are on the crystal's structure and ground state.", "The gap of a halide in r²SCAN+rVV10 is typically 25 to 35% too narrow, by our tests."], "caution": "Some of these results are doubtful; see the notes after them.", "structure": {"cell": {"a": 11.09}, "sites": [["Cs", "8c", 0.25, 0.25, 0.25], ["Ca", "2a", 0, 0, 0], ["Ge", "6b", 0, 0.5, 0.5], ["Br", "12d", 0.25, 0, 0.5], ["Br", "12e", 0.2537, 0, 0]], "relaxed_in": "r²SCAN+rVV10", "starting_structure": "a calculated one from the Alexandria database"}, "values": {"refractive_index_at_long_wavelengths": 2.24, "electronic_permittivity": 5.0, "refractive_index_at_589_nm": 2.71, "abbe_number": null, "onset_of_direct_absorption_at_1_per_μm_eV": 2.15, "onset_above_band_gap_eV": 0.02, "onset_of_direct_absorption_at_10_per_μm_eV": 2.48, "direct_absorption_at_589_nm_per_μm": 0, "efficiency_of_an_ideal_solar_cell_0.5_μm_thick_by_direct_absorption_percent": 19.2}, "ground_state": {"method": "r²SCAN+rVV10", "program": "dft", "energy_above_hull_meV_per_atom": 20, "magnetic_order": "none"}, "notes_on_the_results": {"notes": ["Every transition is moved up by 0.41 eV, which makes the least direct gap 2.13 eV, as in HSE06. That is also its band gap. The calculated cell is nearly 4 copies of a smaller one, whose bands it folds together, so the least direct gap here may be an indirect gap of that smaller cell.", "The transition across r²SCAN+rVV10's least direct gap, at H in this cell's folded zone, is allowed: its Kane energy 2|p|²/m is 9.28 eV, as a mean over polarisations. That is summed over the 3 transitions within about 0.03 eV of the lowest.", "Up to 9 eV, the mean ε₂, smoothed by 0.1 eV, has peaks of 8.2 at 2.8 eV, 5.0 at 5.3 eV, 3.6 at 7.1 eV and 4.0 at 8.2 eV.", "The index rises by 0.7698 from 656 to 486 nm, for an Abbe number of 2.2, which doesn't count, since the crystal absorbs at or near those wavelengths.", "Sunlight (AM1.5G) offers 11.9 mA/cm² above the band gap of 2.13 eV, of which a film 500 nm thick on a mirror, with no reflection at its front, absorbs 11.4. With only the radiative loss of a perfect absorber with that gap, a film's efficiency would be 19.2%.", "Spin–orbit coupling, which is left out, narrows the band gap by 0.12 eV, and may move the onsets by as much. The absorption at 589 nm could then be much stronger."]}, "run_times": {"this_property": ["HSE06 single point with band energies (20 atoms, 3×3×3 k-mesh, bands at 2 k-points): 44 s on 16 vCPUs (Intel Xeon).", "r²SCAN+rVV10 single point with independent-particle optics (20 atoms, 3×3×3 k-mesh, 208 bands, k·p interpolation between the k-points): 1.8 min on 4 vCPUs (Intel Xeon).", "r²SCAN+rVV10 single point with independent-particle optics (20 atoms, 3×3×3 k-mesh, 1 k-point for the optics, 45 empty bands): 54 s on 4 vCPUs (Intel Xeon).", "Together these used 23 vCPU-minutes."]}}